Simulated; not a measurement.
{"formula": "CoPtCu", "space_group": "P4/nmm", "property": "electric field gradients and quadrupole couplings", "method": {"name": "r²SCAN", "program": "dft", "known_error": "These runs use the DFT code's usual PAW data, as the ground state did."}, "notes": ["The gradients are for atoms at rest. Vzz is the tensor's principal value of largest size. A coupling is the size of eQVzz/h, for the isotope's tabulated quadrupole moment Q (Stone, IAEA, INDC(NDS)-0833, 2021).", "Spin–orbit coupling is left out, which can move the gradients at and beside Pt. In our tests it moved some heavy elements' by next to nothing, and Bi's in Bi₂Se₃ by over half.", "We haven't compared a gradient at Pt with measurement, so the known error doesn't cover it.", "The gradients are those of the magnetic state, whose order, uneven filling of the orbitals or slight distortion can give a site a gradient or an asymmetry that the structure's symmetry forbids. Where it makes a site's atoms differ, the largest is given. An NQR line leaves out the hyperfine field of that order, which would split it.", "The remaining notes are on the crystal's structure and ground state.", "r²SCAN puts the magnetic metals Cr, Fe and Co too low in energy beside many of their compounds, so one that has been made can seem unstable, most of all where that element is among its competing phases.", "r²SCAN can give a metal moments that are too large, or that the real one lacks, and can choose the wrong order."], "caution": "Some of these results are doubtful; see the notes after them.", "structure": {"origin_choice": 2, "cell": {"a": 2.691, "c": 10.488}, "sites": [["Co", "2c", 0.25, 0.25, 0.0752], ["Pt", "2c", 0.25, 0.25, 0.7526], ["Cu", "2c", 0.25, 0.25, 0.423]], "relaxed_in": "r²SCAN", "starting_structure": "a calculated one from the Alexandria database"}, "values": {"sites": {"Co": {"Vzz_1e21_V_per_m2": 1.84, "asymmetry": 0.0, "isotope": "59Co", "quadrupole_coupling_size_MHz": 18.7, "highest_NQR_line_MHz": 4.01}, "Pt": {"Vzz_1e21_V_per_m2": 9.55, "asymmetry": 0.0, "Vzz_axis": "along c"}, "Cu": {"Vzz_1e21_V_per_m2": 0.06, "asymmetry": 0.0, "isotope": "63Cu", "quadrupole_coupling_size_MHz": 0.336, "highest_NQR_line_MHz": 0.168}}}, "ground_state": {"method": "r²SCAN", "program": "dft", "energy_above_hull_meV_per_atom": 60, "magnetic_order": "ferromagnetic"}, "notes_on_the_results": {"notes": ["By Löwdin's projections in the DFT code, Pt's d orbitals hold 9.09 electrons, and dxy + dx²−y² − (dxz + dyz)/2 − dz² is −0.08, with z along the axis of Vzz. These counts move charge from anions to cations, so they compare only between sites with like neighbours, and to about 0.03 electron. A positive imbalance makes Vzz more positive, but uneven p orbitals, which aren't counted, often outweigh it.", "The gradient at Pt is what is left of large parts that cancel.", "At Co and Cu, a coarser mesh of k-points may change the gradient by up to a quarter, or by 0.04 × 10²¹ V/m² where it is small."]}, "run_times": {"this_property": ["r²SCAN single point with electric field gradients, 3 runs (6 atoms, 5,120 k-points, spin-polarised): 32 to 80 s each on 16 vCPUs (Intel Xeon), summing to 2.7 min.", "r²SCAN search for the lowest filling of the orbitals with electric field gradients (6 atoms, 5,120 k-points, spin-polarised): 2.5 min on 16 vCPUs (Intel Xeon).", "r²SCAN single point with electric field gradients on a coarser k-mesh as a check, 3 runs (6 atoms, 2,312 k-points, spin-polarised): 67 to 96 s each on 4 vCPUs (Intel Xeon), summing to 4.2 min.", "r²SCAN search for the lowest filling of the orbitals with electric field gradients on a coarser k-mesh as a check (6 atoms, 2,312 k-points, spin-polarised): 2.8 min on 4 vCPUs (Intel Xeon).", "r²SCAN single point (6 atoms, 1,296 k-points, spin-polarised): 68 s on 4 vCPUs (AMD EPYC).", "Together these used 1.9 vCPU-hours."]}}